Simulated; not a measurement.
{"formula": "C8H7ClO2S", "space_group": "P2_1/c", "property": "effective masses", "method": {"name": "r²SCAN+rVV10 without spin–orbit coupling or phonons, as the bare bands' conductivity masses, averaged over each edge's carriers at 300 K", "program": "The DFT code and BoltzTraP2 26.3.1"}, "notes": ["A carrier's mass is the harmonic mean over directions.", "The distance to the next band is the least at one k-point, among the states within 0.1 eV of the edge.", "A density-of-states mass gives the effective density of states at 300 K, and can lie under the conductivity mass where a band isn't parabolic.", "Coordinates of k are in the reciprocal axes of the conventional cell.", "The remaining notes are on the crystal's structure and ground state.", "In a crystal of molecules, the gap in r²SCAN+rVV10 was typically 35 to 45% narrower than by G₀W₀ in our tests."], "caution": "Some of these results are doubtful; see the notes after them.", "structure": {"cell": {"a": 5.625, "b": 5.105, "c": 28.579, "beta": 101.73}, "sites": [["C", "4e", -0.0021, 0.0338, 0.3256], ["C", "4e", 0.0986, 0.6548, 0.8007], ["C", "4e", 0.1146, 0.7153, 0.4677], ["C", "4e", 0.131, 0.138, 0.3683], ["C", "4e", 0.2165, 0.5009, 0.4418], ["C", "4e", 0.3355, 0.7376, 0.8183], ["C", "4e", 0.3705, 0.0575, 0.3847], ["C", "4e", 0.4731, 0.6306, 0.8596], ["H", "4e", -0.0069, 0.7368, 0.7681], ["H", "4e", 0.1864, 0.5993, 0.1882], ["H", "4e", 0.2085, 0.5053, 0.0123], ["H", "4e", 0.3052, 0.1406, 0.9684], ["H", "4e", 0.3556, 0.5833, 0.4244], ["H", "4e", 0.3423, 0.1959, 0.6272], ["H", "4e", 0.4801, 0.1369, 0.4171], ["O", "4e", 0.1041, 0.2427, 0.5367], ["O", "4e", 0.2836, 0.649, 0.9958], ["S", "4e", 0.0265, 0.6429, 0.6014], ["Cl", "4e", 0.4594, 0.5204, 0.2877]], "relaxed_in": "r²SCAN+rVV10", "starting_structure": "a measured one from the Crystallography Open Database"}, "values": {"electron_mass_mₑ": 2.1, "electron_masses_by_direction_mₑ": {"along b": 1.5, "at 29° from a": 2.4, "at 29° from the normal to the ab plane": 2.8}, "electron_density_of_states_mass_mₑ": 1.9, "effective_density_of_conduction_states_at_300_K_per_cm3": 6.6e+19, "conduction_bottom_at": "zone-boundary point k = (0.5, 0, −1)", "distance_to_the_next_conduction_band_eV": 0.0, "hole_mass_mₑ": 12, "hole_masses_by_direction_mₑ": {"at 10° from a": 5.4, "at 10° from the normal to the ab plane": 26, "along b": 49}, "hole_density_of_states_mass_mₑ": 11, "effective_density_of_valence_states_at_300_K_per_cm3": 8.7e+20, "valence_top_at": "near k = (0.5, 0.3, −1)", "distance_to_the_next_valence_band_eV": 0.0}, "ground_state": {"method": "r²SCAN+rVV10", "program": "dft", "energy_above_hull_meV_per_atom": 198, "magnetic_order": "none"}, "notes_on_the_results": {"notes": ["The remaining notes are on the crystal's structure and ground state.", "Its volume ends 7% smaller than in the measured structure from which it began. The calculation leaves out thermal and zero-point expansion."], "on_the_method": {"known_error": "We have no test on crystals of molecules or on bands as narrow as its holes', whose masses depend strongly on the functional, and whose real carriers often hop as small polarons."}}, "run_times": {"this_property": ["r²SCAN+rVV10 single point with band energies, 6 runs (76 atoms, 18 k-points): from 15 s (bands at 1 k-point) to 2.6 min (bands at 320 k-points) on 16 vCPUs, summing to 6.1 min.", "BoltzTraP2, band interpolation and Boltzmann transport (76 atoms, 8 bands, 285 irreducible k-points): 4 s on 4 vCPUs (AMD EPYC).", "Together these used 98 vCPU-minutes."]}}